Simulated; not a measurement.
{"material": "amorphous SiO₂/largely crystalline HfO₂ with an oxide layer of 75% Ti and 25% Y", "family": "dipole layers between amorphous silica and largely crystalline hafnia", "design": {"dopant": "Ti", "codopant": "Y", "share": 25}, "added_cations_1e14_per_cm2": {"Ti": 5.44, "Y": 1.81}, "method": "Learned potentials made this structure. NEP89 quenched the two films, and PET-MAD relaxed them, and then, with every mass set to 25 u, melted the middle of the stack at 5000 K, held it at 3200 K for 4.5 ps, cooled it to 1400 K in 9 ps and then to 100 K, and relaxed it. r²SCAN at 500 eV (PAW, Γ point, dipole correction) then relaxed it for up to 12 steps, towards 0.12 eV/Å. Atoms tagged 0 stayed where the potentials put them, and those tagged 2 moved as one body. The undoped stacks' and crystalline oxides' values were calculated beforehand in the DFT code, with the same PAW files. A threshold shift is the vacuum step of a blank, which is the same stack with a layer of HfO₂, less this stack's.", "check_against_measurements": "This method missed its check: for six elements, differences between mean shifts were 0.32 V off, where 0.25 was allowed and predicting no change gives 0.44. That supports a large change's direction, and not its size. The other quantities are unchecked. Measured with Ti alone, in other stacks: about +0.25 V for 1 nm of its oxide (Maeng et al., Applied Physics Letters 96, 082905, 2010). Measured with Y alone, in other stacks: −0.14 V for 0.1 nm of its oxide, and −0.22 V for 0.7 nm (Zheng et al., IEEE Transactions on Electron Devices, 2022).", "limits": "There is no silicon channel, gate metal or fixed charge, and the layer was put at the interface by hand. The potentials have no explicit long-range electrostatics. PET-MAD's energies favour large dipoles more than r²SCAN's do, so it probably exaggerates differences between layers. The slab's free faces can set its gap. The melt's height is fixed by an assumed volume for each oxide, which the added thickness mostly repeats.", "note": "This is one small glass. Its step scatters from glass to glass by 0.6 to 1.2 V, depending on the layer, so only the mean of many is a prediction. A state's shares are as the DFT code divides it among the atoms, and another division would give other shares.", "zero_of_the_shifts": "The blank only adds HfO₂ to HfO₂, which should shift nothing, yet its vacuum step lies 0.26 ± 0.05 V from that of the stack with no layer, for an unknown cause. So the zero of these shifts is unsure by about that much, and those from the blank were mostly more negative than the measured ones. This layer's mean shift is negative from the blank and positive from the stack with no layer, so the calculation doesn't show which way it moves a threshold.", "threshold_shift_of_all_cells_V": {"mean": -0.105, "standard_error": 0.063, "cells": 127, "mean_from_the_stack_with_no_layer": 0.158}, "r2SCAN": {"vacuum_step_hafnia_less_silica_eV": -1.429, "slab_gap_eV": 3.199, "highest_filled_state_shares": {"Si": 0.0, "O": 0.94, "Hf": 0.04, "Ti": 0.01, "Y": 0.0}, "lowest_empty_state_shares": {"Si": 0.0, "O": 0.2, "Hf": 0.03, "Ti": 0.77, "Y": 0.0}, "threshold_shift_V": -0.111, "largest_force_left_eV_per_angstrom": 0.072, "dopants": {"Ti": {"effective_coordination_number": 4.31, "oxygen_bond_angstrom": 1.869, "share_of_its_oxygens_on_Si": 0.25, "share_of_its_oxygens_on_Hf": 0.62}, "Y": {"effective_coordination_number": 5.57, "oxygen_bond_angstrom": 2.285, "share_of_its_oxygens_on_Si": 0.36, "share_of_its_oxygens_on_Hf": 0.55}}, "Si_O_Si_bridges": 41, "oxygens_on_one_Si": 14, "O_O_bonds": 0}, "structure_from_the_learned_potentials": {"cell_angstrom": [10.5, 10.5, 30.0], "elements": "Si O Si O O O O Si Si Si O Si Si O O O O O Si O O O Si Si O O Si O O Si Si O Si O O O O O Si O O Si O O O O O Si Si O O O O Si Si O O O O O O Si Si O O O O Si O Si O O O Hf Hf O Hf Hf O Hf Hf O O O O O O O O O Hf Hf Hf O O O O O O O Hf Hf Hf Hf O O O O Hf O O O Hf O O Hf O O O O O Hf O O O O O Hf O O O O Hf O Hf Hf Hf Hf O O O O O Hf Ti O O O O Ti O Ti O O O Y O O O O Ti O Ti O Ti O Y", "tags": "11111001000011011001110101010110000100111000010100101100000111001011101122211121121121111122211112121112121211111212221211212212111211111211122111111111111111111111111", "positions_angstrom": [[6.708, 5.639, 10.068], [8.474, 4.185, 15.337], [2.246, 2.623, 10.421], [0.868, 8.996, 16.108], [7.091, 0.181, 10.037], [4.228, 0.771, 6.408], [3.615, 0.023, 8.763], [0.392, 6.775, 10.532], [8.544, 1.323, 6.524], [1.654, 8.799, 7.028], [7.317, 7.693, 6.505], [6.32, 3.353, 6.56], [8.787, 5.107, 12.019], [3.976, 5.571, 11.393], [10.498, 6.438, 8.949], [9.631, 6.389, 11.495], [9.79, 3.911, 12.359], [3.289, 8.769, 6.859], [4.272, 9.977, 7.378], [6.355, 6.862, 11.051], [10.377, 1.421, 12.868], [9.186, 1.255, 15.686], [1.027, 1.058, 6.239], [5.332, 3.076, 9.477], [3.034, 5.487, 8.425], [3.791, 2.789, 9.963], [7.544, 6.204, 7.148], [0.897, 8.166, 11.268], [8.376, 9.32, 8.388], [0.492, 2.956, 12.851], [7.321, 5.182, 14.853], [3.107, 3.1, 7.534], [0.102, 6.146, 7.37], [7.594, 2.522, 5.976], [7.888, 10.376, 6.108], [6.235, 9.521, 14.824], [9.104, 5.886, 6.841], [1.35, 9.315, 8.57], [1.51, 2.725, 15.713], [9.601, 0.222, 10.532], [3.334, 8.678, 12.389], [2.081, 4.222, 8.069], [1.308, 1.248, 7.845], [0.946, 4.78, 7.062], [2.177, 1.953, 5.461], [1.802, 3.043, 11.909], [8.712, 1.345, 8.168], [6.557, 1.018, 11.315], [7.343, 9.203, 7.108], [6.665, 4.953, 6.568], [3.821, 0.104, 14.609], [1.139, 9.95, 5.981], [5.504, 0.155, 12.178], [3.148, 6.045, 9.989], [8.544, 0.18, 9.292], [5.803, 9.532, 7.5], [6.145, 2.661, 8.039], [0.892, 7.412, 6.72], [7.179, 6.339, 8.727], [7.8, 4.695, 10.814], [1.396, 3.538, 9.378], [9.231, 0.536, 12.106], [2.012, 0.276, 8.956], [4.918, 3.121, 5.723], [1.685, 5.84, 10.668], [10.025, 1.533, 5.879], [1.841, 1.039, 10.351], [1.719, 8.404, 12.699], [6.081, 2.416, 10.723], [3.613, 2.255, 6.234], [5.515, 4.674, 9.555], [9.022, 9.759, 13.093], [2.103, 9.627, 22.69], [9.109, 7.955, 23.82], [0.37, 5.519, 22.212], [0.307, 6.132, 20.218], [9.162, 2.538, 21.583], [10.232, 10.294, 14.817], [9.119, 4.529, 22.717], [4.953, 3.293, 16.423], [5.496, 8.223, 20.051], [7.36, 6.71, 23.948], [3.822, 6.172, 20.228], [7.323, 1.161, 21.356], [5.608, 1.563, 23.394], [0.54, 8.842, 20.382], [7.553, 8.806, 20.268], [1.998, 10.315, 18.185], [0.932, 3.342, 14.326], [5.63, 10.324, 19.645], [3.85, 0.228, 23.227], [7.352, 0.227, 23.239], [5.607, 7.964, 23.814], [3.54, 8.973, 20.013], [3.737, 3.669, 21.098], [1.311, 1.077, 15.635], [9.476, 9.403, 18.503], [3.862, 9.15, 24.53], [8.981, 8.758, 15.575], [9.11, 1.559, 23.41], [0.451, 0.194, 19.499], [8.86, 2.886, 16.729], [3.723, 0.572, 19.192], [3.87, 5.522, 22.21], [0.491, 3.392, 16.842], [2.109, 1.563, 23.392], [5.087, 4.95, 17.871], [2.098, 7.056, 22.013], [7.144, 4.47, 19.03], [4.033, 1.192, 21.371], [5.577, 7.674, 18.247], [9.229, 6.826, 18.21], [2.062, 2.594, 21.627], [5.62, 4.536, 22.707], [7.4, 6.14, 20.212], [0.349, 0.225, 23.237], [5.6, 7.055, 22.008], [3.86, 6.708, 23.951], [9.227, 1.418, 19.498], [0.355, 9.145, 24.539], [4.379, 10.484, 17.259], [7.634, 0.102, 19.34], [7.349, 9.148, 24.539], [2.012, 1.564, 19.868], [2.119, 4.533, 22.709], [0.36, 6.704, 23.957], [7.57, 3.68, 21.04], [7.375, 5.52, 22.21], [0.35, 3.558, 21.192], [3.787, 7.531, 9.963], [9.126, 4.191, 18.467], [5.609, 9.628, 22.678], [2.666, 10.069, 16.21], [6.981, 3.206, 17.409], [0.389, 5.301, 18.091], [9.251, 7.706, 20.003], [5.634, 2.662, 21.634], [2.106, 7.959, 23.819], [5.8, 4.642, 15.101], [7.882, 5.632, 13.312], [0.248, 0.991, 21.44], [9.113, 7.052, 22.012], [9.103, 9.623, 22.693], [2.15, 7.512, 19.953], [3.86, 4.173, 19.132], [1.658, 7.104, 13.699], [5.839, 1.809, 15.496], [0.172, 6.365, 16.212], [3.367, 8.21, 15.821], [4.643, 7.22, 11.641], [5.667, 3.376, 19.756], [9.948, 8.03, 16.935], [2.143, 4.519, 18.783], [7.868, 1.392, 12.198], [5.472, 7.813, 13.272], [7.612, 8.087, 13.886], [1.49, 7.173, 18.122], [4.011, 2.476, 18.255], [3.055, 5.695, 15.905], [7.206, 0.272, 17.441], [5.923, 0.204, 16.196], [3.083, 2.963, 15.833], [1.936, 6.95, 15.537], [7.184, 6.655, 15.531], [4.723, 9.612, 13.471], [1.187, 9.668, 13.52], [5.006, 6.742, 16.394]]}, "structure_after_r2SCAN": {"cell_angstrom": [10.5, 10.5, 30.0], "elements": "Si O Si O O O O Si Si Si O Si Si O O O O O Si O O O Si Si O O Si O O Si Si O Si O O O O O Si O O Si O O O O O Si Si O O O O Si Si O O O O O O Si Si O O O O Si O Si O O O Hf Hf O Hf Hf O Hf Hf O O O O O O O O O Hf Hf Hf O O O O O O O Hf Hf Hf Hf O O O O Hf O O O Hf O O Hf O O O O O Hf O O O O O Hf O O O O Hf O Hf Hf Hf Hf O O O O O Hf Ti O O O O Ti O Ti O O O Y O O O O Ti O Ti O Ti O Y", "tags": "11111001000011011001110101010110000100111000010100101100000111001011101122211121121121111122211112121112121211111212221211212212111211111211122111111111111111111111111", "positions_angstrom": [[6.791, 5.599, 10.065], [8.753, 4.196, 15.22], [2.308, 2.612, 10.397], [1.064, 9.024, 16.014], [7.111, 0.194, 10.04], [4.228, 0.771, 6.408], [3.615, 0.023, 8.763], [0.465, 6.821, 10.495], [8.544, 1.323, 6.524], [1.654, 8.799, 7.028], [7.317, 7.693, 6.505], [6.32, 3.353, 6.56], [8.93, 5.103, 11.914], [4.013, 5.534, 11.391], [10.498, 6.438, 8.949], [9.71, 6.451, 11.468], [9.956, 3.933, 12.248], [3.289, 8.769, 6.859], [4.272, 9.977, 7.378], [6.468, 6.787, 11.102], [10.501, 1.448, 12.788], [9.416, 1.281, 15.549], [1.027, 1.058, 6.239], [5.383, 3.061, 9.49], [3.034, 5.487, 8.425], [3.84, 2.759, 9.919], [7.544, 6.204, 7.148], [1.004, 8.211, 11.201], [8.376, 9.32, 8.388], [0.629, 2.976, 12.794], [7.573, 5.164, 14.747], [3.107, 3.1, 7.534], [0.102, 6.146, 7.37], [7.594, 2.522, 5.976], [7.888, 10.376, 6.108], [6.412, 9.46, 14.751], [9.104, 5.886, 6.841], [1.35, 9.315, 8.57], [1.74, 2.72, 15.599], [9.648, 0.229, 10.481], [3.484, 8.654, 12.322], [2.081, 4.222, 8.069], [1.308, 1.248, 7.845], [0.946, 4.78, 7.062], [2.177, 1.953, 5.461], [1.959, 3.058, 11.893], [8.712, 1.345, 8.168], [6.641, 1.034, 11.333], [7.343, 9.203, 7.108], [6.665, 4.953, 6.568], [3.974, 0.142, 14.481], [1.139, 9.95, 5.981], [5.665, 0.092, 12.187], [3.212, 6.039, 9.98], [8.544, 0.18, 9.292], [5.803, 9.532, 7.5], [6.145, 2.661, 8.039], [0.892, 7.412, 6.72], [7.179, 6.339, 8.727], [7.958, 4.666, 10.705], [1.425, 3.532, 9.386], [9.335, 0.572, 12.053], [2.012, 0.276, 8.956], [4.918, 3.121, 5.723], [1.74, 5.871, 10.645], [10.025, 1.533, 5.879], [1.86, 1.041, 10.349], [1.861, 8.433, 12.609], [6.11, 2.42, 10.764], [3.613, 2.255, 6.234], [5.572, 4.654, 9.59], [9.157, 9.78, 13.014], [2.444, 9.629, 22.502], [9.45, 7.957, 23.632], [0.711, 5.521, 22.024], [0.647, 6.138, 20.034], [9.498, 2.55, 21.394], [10.424, 10.305, 14.709], [9.46, 4.531, 22.529], [5.19, 3.287, 16.242], [5.829, 8.193, 19.866], [7.701, 6.712, 23.76], [4.169, 6.186, 20.056], [7.668, 1.157, 21.169], [5.948, 1.565, 23.206], [0.876, 8.837, 20.193], [7.865, 8.8, 20.119], [2.302, 10.276, 18.064], [1.059, 3.353, 14.27], [5.956, 10.31, 19.47], [4.191, 0.23, 23.039], [7.692, 0.229, 23.05], [5.948, 7.966, 23.625], [3.873, 8.97, 19.846], [4.084, 3.666, 20.934], [1.537, 1.079, 15.547], [9.746, 9.404, 18.366], [4.203, 9.152, 24.342], [9.183, 8.74, 15.41], [9.451, 1.561, 23.222], [0.757, 0.203, 19.329], [9.125, 2.891, 16.619], [4.046, 0.543, 19.045], [4.211, 5.524, 22.022], [0.768, 3.385, 16.768], [2.45, 1.565, 23.204], [5.33, 4.95, 17.682], [2.439, 7.058, 21.825], [7.423, 4.485, 18.855], [4.367, 1.19, 21.188], [5.893, 7.674, 18.052], [9.548, 6.816, 18.081], [2.404, 2.601, 21.45], [5.961, 4.538, 22.519], [7.698, 6.147, 20.039], [0.69, 0.227, 23.049], [5.941, 7.058, 21.82], [4.2, 6.71, 23.763], [9.55, 1.448, 19.29], [0.696, 9.147, 24.35], [4.649, 10.47, 17.101], [7.95, 0.099, 19.19], [7.69, 9.15, 24.35], [2.335, 1.557, 19.704], [2.46, 4.535, 22.52], [0.701, 6.706, 23.769], [7.883, 3.681, 20.867], [7.716, 5.522, 22.022], [0.688, 3.56, 21.016], [3.92, 7.489, 9.956], [9.397, 4.207, 18.333], [5.949, 9.63, 22.49], [2.891, 10.069, 16.096], [7.246, 3.23, 17.241], [0.691, 5.278, 17.962], [9.576, 7.731, 19.841], [5.977, 2.666, 21.454], [2.447, 7.961, 23.63], [6.049, 4.641, 14.952], [8.026, 5.599, 13.197], [0.56, 0.991, 21.253], [9.453, 7.054, 21.824], [9.444, 9.625, 22.504], [2.488, 7.511, 19.76], [4.169, 4.141, 18.961], [1.787, 7.142, 13.611], [6.064, 1.787, 15.34], [0.428, 6.352, 16.083], [3.592, 8.226, 15.659], [4.741, 7.151, 11.654], [5.983, 3.347, 19.566], [10.162, 8.0, 16.75], [2.447, 4.492, 18.666], [7.975, 1.431, 12.165], [5.562, 7.702, 13.32], [7.783, 8.058, 13.744], [1.888, 7.095, 17.92], [4.316, 2.459, 18.067], [3.334, 5.688, 15.702], [7.516, 0.33, 17.298], [6.205, 0.207, 16.09], [3.312, 2.976, 15.661], [2.185, 6.933, 15.428], [7.461, 6.639, 15.427], [4.862, 9.553, 13.451], [1.362, 9.725, 13.4], [5.275, 6.772, 16.191]]}, "run_times": ["melt and quench of 2 cells with the learned potential PET-MAD, 64 runs (167 atoms): 3,027 to 7,310 s each on 4 vCPUs (AMD EPYC, Intel Xeon).", "r²SCAN relaxation, 128 runs (167 atoms): 113 to 884 s each on 16 vCPUs (AMD EPYC, Intel Xeon).", "HSE06 single point, 4 runs (167 atoms): 478 to 940 s each on 16 vCPUs (AMD EPYC, Intel Xeon)."]}